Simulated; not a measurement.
{"formula": "CrNbS5", "space_group": "P2_1/m", "property": "orbital make-up of the electronic states", "method": {"name": "r²SCAN+rVV10, with Löwdin's projections of the states", "program": "our DFT code", "known_error": "In our tests on 61 crystals, our DFT code and VASP agreed within 0.05 eV on a centre and 1 point on a share nine times in ten, but another choice of orbitals often changes a share by 10 to 60% of itself, and typically moves a centre by 0.1 eV, or by 0.3 for an early metal's d and 0.7 for a metal's p."}, "notes": ["Our DFT code projects the states on free atoms' orbitals, made orthogonal by Löwdin's method, and our own script averages over energy, so counts and shares are approximate.", "A shell's centre is the mean energy of the middle 80% of its filled states, over all its element's atoms, and its marks are the means around their 10% and 90% points. Its count includes its share of the bonds, so a formally empty shell has one too.", "Energies are from the Fermi level, and states are counted down to −17 eV. A shell may have gaps between its marks, so its centre is a mean and needn't be a level. Weight in a distant band can pull a mark far out, and the centre too.", "Densities of states are of both spins, and are converged to about 5%, except beside narrow peaks and in dips. Those at the Fermi level are averaged over about 0.1 eV, so beside a steep edge they take in its tail.", "The rest of the states lies in shells that aren't named, such as most elements' outer s, or in no orbital, as between the atoms. Most metals' empty p shells aren't projected on, so their neighbours' counts and shares take in part of that weight.", "The remaining notes are on the crystal's structure and ground state.", "Without a U, r²SCAN+rVV10 can turn an insulating sulfide or selenide with moments into a metal, as r²SCAN did GaV₄S₈ in our tests, though most such metals had no gap in HSE06 either.", "r²SCAN+rVV10 can give a metal moments that are too large, or that the real one lacks, and can choose the wrong order."], "caution": "The crystal's structure or ground state is in some doubt; see the notes after the results.", "values": {"filled_shells": {"Cr 3d": {"electrons_per_atom": 4.7, "centre_eV": -2.28, "lower_mark_eV": -5.7, "upper_mark_eV": -0.6}, "Nb 4d": {"electrons_per_atom": 3.9, "centre_eV": null, "lower_mark_eV": null, "upper_mark_eV": -1.2}, "S 3p": {"electrons_per_atom": 4.4, "centre_eV": -3.64, "lower_mark_eV": -6.3, "upper_mark_eV": -1.3}}, "states_at_the_fermi_level_per_eV_per_atom": 0.25, "mean_states_per_eV_per_atom_in_ranges_from_the_fermi_level": {"−1.5 to 0 eV": 0.47, "−0.3 to 0 eV": 0.29, "0 to 0.3 eV": 0.21, "0 to 1.5 eV": 0.19}, "shares_at_the_fermi_level_percent": {"S 3p": 45, "Nb 4d": 27, "Cr 3d": 24, "the rest": 4}, "states_at_the_fermi_level_per_eV_per_atom_of_its_element": {"Cr 3d": 0.42, "Nb 4d": 0.46, "S 3p": 0.16}}, "structure": {"cell": {"a": 8.683, "b": 3.394, "c": 9.926, "beta": 116.26}, "sites": [["Cr", "2e", 0.0752, 0.25, 0.3981], ["Nb", "2e", 0.7699, 0.25, 0.86], ["S", "2e", 0.0153, 0.25, 0.1344], ["S", "2e", 0.1365, 0.25, 0.6499], ["S", "2e", 0.3421, 0.25, 0.0162], ["S", "2e", 0.4699, 0.25, 0.2478], ["S", "2e", 0.7242, 0.25, 0.5868]], "relaxed_in": "r²SCAN+rVV10", "starting_structure": "a calculated one from the Alexandria database"}, "ground_state": {"method": "r²SCAN+rVV10", "program": "our DFT code", "energy_above_hull_meV_per_atom": 4, "magnetic_order": "ferromagnetic", "kind_of_order_is_decided_in_this_method": false}, "notes_on_the_results": {"notes": ["Part of Nb 4d lies far down, among the s bands, which pull its lower mark down to −10.6 eV, and can pull its centre too, which comes out at −4.15 eV, so neither is given as a value.", "Within 1.5 eV of the Fermi level the density of states, per eV and atom and averaged over about 0.1 eV, is highest (0.65) at −1.15 eV. Within 1.5 eV of the Fermi level it is lowest (0.11) at +0.65 eV.", "The remaining notes are on the crystal's structure and ground state.", "The magnetic order is undecided, since the lowest states are too close to rank with confidence."]}, "run_times": {"this_property": ["Our DFT code, r²SCAN+rVV10 single point with density of states (14 atoms, 220 k-points, 1,368-point k-mesh for the density of states, spin-polarised): 1.7 min on 16 vCPUs (AMD EPYC)."]}}